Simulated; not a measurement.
{"formula": "Rb3I2Cl", "space_group": "P-3m1", "property": "refractive index and optical absorption", "method": {"name": "r²SCAN+rVV10 by independent particles, moved to HSE06's gap, without excitons, local fields, phonons or spin–orbit coupling", "program": "dft", "known_error": "In our tests on 54 crystals with direct gaps over 1.2 eV, it missed the refractive index measured below the gap by 3% on average, while Abbe numbers were about a quarter too high, and absorption near the edge was often only half the measured."}, "notes": ["If p, d or f levels of I form a band edge, spin–orbit coupling mixes them, which can shrink the spread between polarisations.", "The onsets rest on HSE06's gap, which is too narrow in such halides, and leave out excitons, which lower a real edge and so take back part of that error. In our tests on five, that gap lay from 1.5 eV under the measured edge of absorption to 0.3 above it.", "The remaining notes are on the crystal's structure and ground state.", "The gap of a halide in r²SCAN+rVV10 is typically 25 to 35% too narrow, by our tests.", "With spin–orbit coupling a gap in r²SCAN+rVV10 is usually too narrow, so it needn't be nearer the real one than the gap without."], "caution": "Some of these results are doubtful; see the notes after them.", "values": {"refractive_index_at_long_wavelengths": 1.66, "electronic_permittivity": 2.77, "refractive_index_at_589_nm": 1.7, "refractive_index_at_589_nm_by_polarisation": {"across c": 1.69, "along c": 1.7}, "birefringence_at_long_wavelengths": 0.007, "birefringence_at_589_nm": 0.008, "abbe_number": 31, "onset_of_direct_absorption_at_1_per_μm_eV": 4.94, "onset_above_band_gap_eV": 0.04, "onset_of_direct_absorption_at_10_per_μm_eV": 5.94, "direct_absorption_at_589_nm_per_μm": 0, "efficiency_of_an_ideal_solar_cell_0.5_μm_thick_by_direct_absorption_percent": 0.0}, "structure": {"cell": {"a": 4.974, "c": 12.221}, "sites": [["Rb", "1a", 0, 0, 0], ["Rb", "2d", "1/3", "2/3", 0.3603], ["I", "2d", "1/3", "2/3", 0.8196], ["Cl", "1b", 0, 0, 0.5]], "relaxed_in": "r²SCAN+rVV10", "starting_structure": "a calculated one from the Open Quantum Materials Database"}, "ground_state": {"method": "r²SCAN+rVV10", "program": "dft", "energy_above_hull_meV_per_atom": 13, "magnetic_order": "none"}, "notes_on_the_results": {"notes": ["Every transition is moved up by 0.54 eV, which makes the least direct gap 4.90 eV, as in HSE06. That is also its band gap.", "The transition across r²SCAN+rVV10's least direct gap, at Γ, is allowed: its Kane energy 2|p|²/m is 3.30 eV, as a mean over polarisations (4.9 across c and 0.00 along c). That is summed over the 2 transitions within about 0.03 eV of the lowest.", "Some polarisation reaches 1 per μm at 4.92 eV, and at 5.19 eV all of them do, a spread of 0.28 eV. By axis, it is first reached at 4.92 eV across c and 5.19 eV along c.", "Up to 12 eV, the mean ε₂, smoothed by 0.1 eV, has peaks of 4.1 at 7.3 eV and 4.6 at 9.1 eV.", "Spin–orbit coupling, which is left out, narrows the least direct gap by 0.34 eV, and may move the onsets by as much."]}, "run_times": {"this_property": ["HSE06 single point with band energies (6 atoms, 36 k-points, bands at 3 k-points): 9 s on 16 vCPUs (AMD EPYC).", "r²SCAN+rVV10 single point with independent-particle optics (6 atoms, 72 k-points, 78 bands, k·p interpolation between the k-points): 18 s on 4 vCPUs (AMD EPYC).", "r²SCAN+rVV10 single point with independent-particle optics (6 atoms, 72 k-points, 1 k-point for the optics, 20 empty bands): 12 s on 4 vCPUs (AMD EPYC).", "Together these used 4.4 vCPU-minutes."]}}